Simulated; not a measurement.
{"formula": "VCr2Ga2", "space_group": "C2/m", "property": "relaxed structure and formation energy", "method": {"name": "r²SCAN", "program": "dft", "known_error": "On magnetic metals in our tests, it missed measured formation enthalpies by 0.08 eV per atom and volumes by 2% on average. Its competing phases and elements may have used any of our builds. Put on one zero, their energies agreed within 0.13 meV per atom in nine of ten, but about one magnetic run in fifty ended in another state."}, "notes": ["A learned potential took the relaxation's first steps, and DFT finished it. No distortion of lower symmetry was looked for, except any that an order of spins or orbitals brings, so the crystal may be unstable against one.", "The hull is built from a list of measured and predicted phases of these elements, in the same method. Most of those were relaxed by a learned potential and then loosely by DFT, which in a few left the potential's cell as it was.", "In our tests the cohesive energies of 22 transition metals missed by 0.4 eV per atom on average, and a compound carries its elements' errors in proportion.", "The states at the Fermi level are averaged over about 0.1 eV.", "The formation energy is relative to bcc V, antiferromagnetic bcc Cr and α-Ga.", "Our list of phases has no other structure of this formula, so none was compared.", "r²SCAN puts the magnetic metals Cr, Fe and Co too low in energy beside many of their compounds, so one that has been made can seem unstable, most of all where that element is among its competing phases. In our tests, the formation energies of CoSb, Co₂P, Zr₂Co, HfCo₂, FeGe, FeSi and Cr₃Si lay about 0.1 to 0.2 eV per atom above measured ones, but those of Pt's alloys with Cr or Fe (CrPt₃, FePt, FePt₃ and Fe₃Pt) lay about as far below.", "r²SCAN can give a metal moments that are too large, or that the real one lacks, and can choose the wrong order.", "r²SCAN's large moments on Cr made several metals' volumes over 5% too large in our tests."], "values": {"formation_energy_eV_per_atom": -0.174, "energy_above_hull_meV_per_atom": 9, "cohesive_energy_eV_per_atom": 3.64, "band_gap_eV": 0.0, "states_at_fermi_level_per_eV_per_atom": 0.17, "unenhanced_sommerfeld_coefficient_mJ_per_K2_per_mol_of_atoms": 0.41, "density_g_per_cm3": 6.73, "volume_Å3_per_atom": 14.53, "magnetic_order": "antiferromagnetic", "kind_of_order_is_decided_in_this_method": true, "net_moment_μB_per_formula_unit": 0.0, "dimensions_of_bonding": 3, "is_polar": false, "nearest_neighbours_Å": {"Cr–Ga": 2.65, "V–Cr": 2.66}, "neighbours": {"V": "6 Cr (4 at 2.66 and 2 at 3.08 Å) and 6 Ga (4 at 2.66 and 2 at 2.79 Å)", "Cr": "6 Ga at 2.65 to 2.98 Å, 3 V (2 at 2.66 and 1 at 3.08 Å) and 3 Cr (2 at 2.71 and 1 at 2.82 Å)", "Ga": "6 Cr at 2.65 to 2.98 Å, 3 V (2 at 2.66 and 1 at 2.79 Å) and 3 Ga (2 at 2.79 and 1 at 2.97 Å) [cuboctahedron]"}, "shortest_distances_of_other_pairs_Å": {"V–V": 3.5}, "lowest_mixture_of_other_formulas": [{"formula": "Cr4Ga", "space_group": "I4/m", "share_of_atoms": 0.5, "formation_energy_eV_per_atom": -0.062, "structure_is_from": "Alexandria"}, {"formula": "VGa", "space_group": "P4/mmm", "share_of_atoms": 0.267, "formation_energy_eV_per_atom": -0.301, "structure_is_by_analogy": true}, {"formula": "V2Ga5", "space_group": "P4/mbm", "share_of_atoms": 0.233, "formation_energy_eV_per_atom": -0.305, "structure_is_from": "the Materials Project"}], "energy_above_that_mixture_meV_per_atom": 9}, "structure": {"cell": {"a": 8.708, "b": 3.499, "c": 6.356, "beta": 131.38}, "sites": [["V", "2a", 0, 0, 0], ["Cr", "4i", 0.4064, 0, 0.6149], ["Ga", "4i", 0.1995, 0, 0.7918]], "relaxed_in": "r²SCAN", "before_relaxation": {"source": "a calculated one from the Alexandria database", "space_group": "C2/m", "cell": {"a": 8.98, "b": 3.093, "c": 6.423, "beta": 132.41}, "sites": [["V", "2a", 0, 0, 0], ["Cr", "4i", 0.3899, 0, 0.6103], ["Ga", "4i", 0.1874, 0, 0.7796]]}}, "notes_on_the_results": {"notes": ["Its electrons could fill whole bands, but these overlap the next by at least 1.52 eV."]}, "run_times": {"relaxation_and_ground_state": ["The learned potential PET-OMat, first guess at the structure, which DFT may not use (5 atoms): 12 s on 4 vCPUs (AMD EPYC).", "r²SCAN single point, 9 runs (5 atoms, spin-polarised): from 10 s (144 k-points) to 21 s (480 k-points, light settings) on 4 vCPUs (AMD EPYC), summing to 2.7 min.", "r²SCAN relaxation, 7 runs (spin-polarised): from 7 s (5 atoms, 576 k-points, 2 steps) to 59 s (10 atoms, 300 k-points, 7 steps) on 16 vCPUs, summing to 2.7 min.", "r²SCAN single point, 13 runs (5 atoms, light settings): from 5 s (540 k-points) to 13 s (540 k-points, spin-polarised) on 4 vCPUs (AMD EPYC), summing to 1.9 min.", "r²SCAN single point, 20 runs (spin-polarised): from 5 s (10 atoms, 288 k-points, light settings) to 50 s (10 atoms, 660 k-points) on 16 vCPUs, summing to 4.4 min.", "r²SCAN single point with band energies (10 atoms, 648 k-points, bands at 414 k-points, spin-polarised): 99 s on 16 vCPUs (Intel Xeon).", "Together these used 2.7 vCPU-hours."]}}